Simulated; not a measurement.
{"step": "CCH2CH2CCCHCHC* → CCH2CH2C* + CCHCHC*", "face": "Ru(0001)", "about": "Part of a network of reactions for the thermal atomic layer deposition of Ru on itself. The slab was cut from the crystal at rev-vdW-DF2's lattice (a = 2.711, c = 4.276 Å), and is 6.4 Å thick, with its lowest 50% of atoms held. In rev-vdW-DF2's tests of this slab with Cl, CO and an adatom, a finer k-mesh than the energies' moved an energy of adsorption by up to 0.01 eV (0.5%), a wider cell (where the site was the same) by 0.01 eV (0.6%), and more held layers by 0.07 eV (3.3%), where the percentages are of those energies' mean size.", "method": "Plane-wave PAW DFT in our DFT code. rev-vdW-DF2 made the structures and vibrations, from starts that learned potentials proposed, and r²SCAN+rVV10, optB88-vdW and RPBE are single points on those structures. optB88-vdW is close kin to rev-vdW-DF2, so their agreement shows little, and RPBE has no dispersion, so it binds large fragments too weakly. A star marks what is adsorbed. Each fragment is alone in its cell on a clean face, where a film that grows is crowded and rough. Energies are electronic, with no zero-point energy unless they say so. The slab is Ru64, with its lowest 32 atoms held, in a cell of 1.02 nm² by 22.5 Å, with a dipole correction. Its k-mesh is 2×2 shifted for structures and 3×3 shifted for energies, which are extrapolated from a Gaussian smearing of 0.2 eV. Each energy had a search for lower electronic states. rev-vdW-DF2's also tested for a magnet, and the other methods have spin only where it found one. Wavenumbers are with the slab held still, so by the reduced mass the stretch of a bond to one of its atoms is too low, by up to about half where that atom is much the lighter. Reactants and products are each at their lowest found, and apart, from runs that aren't among those timed here. Atoms count as bonded within 1.22 times the sum of their covalent radii plus 0.1 Å, and hollows of different stacking aren't told apart.", "search": "The learned potential PET-MAD began 18 scans and 40 guesses with the bonds half made, and refined the lowest, which it also tried at 24 other places. Another learned potential climbed from 32 copies of the lowest tops. DFT tried 4 of the lowest paths, and a lower one may exist. Moves between sites and conformers are taken to be faster than the step. One calculator jumped between all these structures, which is the likely cause of any warning on its trajectory's energy.", "known_errors": ["Against 15 barriers of small molecules on Ru, Rh, Ir and NiAl, derived from measurements (three are those of functionals that match molecular beams, one of them RPBE), the mean absolute error was 0.41 eV (46% of the mean size) in rev-vdW-DF2, 0.50 (55%) in r²SCAN+rVV10, 0.35 (39%) in optB88-vdW and 0.16 (18%) in RPBE. On average rev-vdW-DF2 put the 7 from the gas 0.56 eV (77%) too low, the 5 splittings on the surface 0.29 eV (31%) too low and the 3 recombinations 0.28 eV (22%) too high. In rev-vdW-DF2, 29 differences between them of over 0.2 eV (0.87 on average) were 58% off, and 86% had the right sign. So rev-vdW-DF2 missed our pass mark (0.2 eV and 25%, with differences under 50% off and 85% right in sign). RPBE met it. Trends between faces are barely tested. No measured case had a halogen, a precursor or a large ligand, or was on Mo or a silicide.", "A random 162 steps were searched again on PET-MAD alone, about three times as hard and from another seed. In rev-vdW-DF2 its top was over 0.1 eV lower (about 14% of a typical barrier) in 24, and that much higher in 11. Only 10 of the lower ones were converged saddles that lead to the products, and those were at most 0.5 eV lower.", "As a test of the program alone, VASP made r²SCAN+rVV10 single points on the same structures for 1099 steps of smaller fragments without spin. Its barriers differed from our DFT code's by a mean 0.004 eV (0.6% of their mean size), and by at most 0.03."], "outcome": "The top is a saddle that was converged on DFT's forces, with a negative curvature along its mode. DFT relaxations from its two sides gave the structures before and after it. Those could stop at 0.05 eV/Å, so either may be a shelf and no true minimum.", "top_above_the_reactants_eV": {"rev-vdW-DF2": 0.73, "r²SCAN+rVV10": 0.77, "optB88-vdW": 0.75, "RPBE": 0.68, "range": "0.09 eV, 12% of their mean size (0.04 eV without RPBE)"}, "reaction_energy_eV": {"rev-vdW-DF2": -0.43, "r²SCAN+rVV10": -0.48, "optB88-vdW": -0.41, "RPBE": -0.5, "range": "0.09 eV, 20% of their mean size (0.07 eV without RPBE)", "signs": "agree"}, "rates": {"about": "By transition-state theory, at kT/h over the highest in free energy of the top and the two sides, with no tunnelling, diffusion or count of equivalent paths. Where two fragments meet, a constant is per site, and is to be multiplied by both coverages. The adsorbate's atoms vibrate harmonically on a rigid slab, with imaginary modes and those under 50 cm⁻¹ raised to that, which understates the entropy of what is loosely bound.", "°C": [200, 300, 400], "forward": {"rev-vdW-DF2_zero_point_change_to_the_top_eV": -0.07, "rev-vdW-DF2_prefactor_over_the_top_at_300_°C_per_s": "1.4e+13", "log10_rate_constant_per_s": {"rev-vdW-DF2": [6.0, 7.3, 8.2], "r²SCAN+rVV10": [5.6, 6.9, 7.9], "optB88-vdW": [5.8, 7.1, 8.1], "RPBE": [6.6, 7.8, 8.6], "range": [1.0, 0.9, 0.7], "range_without_RPBE": [0.4, 0.4, 0.3]}}, "backward": {"rev-vdW-DF2_zero_point_change_to_the_top_eV": -0.01, "rev-vdW-DF2_prefactor_over_the_top_at_300_°C_per_s": "7.5e+12", "log10_rate_constant_per_s": {"rev-vdW-DF2": [0.5, 2.7, 4.2], "r²SCAN+rVV10": [-0.4, 1.9, 3.6], "optB88-vdW": [0.6, 2.8, 4.3], "RPBE": [0.4, 2.6, 4.2], "range": [1.0, 0.9, 0.7], "range_without_RPBE": [1.0, 0.9, 0.7]}}}, "in_rev-vdW-DF2": {"apart": {"CCH2CH2CCCHCHC*": "C to 3 Ru (×2); C to 1 Ru (×2); C to 2 Ru (×2)", "CCH2CH2C*": "C to 3 Ru (×2)", "CCHCHC*": "C to 3 Ru (×2); C to 1 Ru (×2)"}, "along_the_path": {"before": {"eV_against_the_top_on_the_structures_mesh": -0.64, "parting_C6–C7_Å": 1.44, "bonded": "C to 3 Ru (×4); C to 1 Ru (×2)"}, "top": {"eV_against_the_top_on_the_structures_mesh": 0.0, "parting_C6–C7_Å": 2.22, "bonded": "C to 3 Ru (×4); C to 1 Ru (×2)"}, "after": {"eV_against_the_top_on_the_structures_mesh": -1.13, "parting_C6–C7_Å": 2.92, "bonded": "C to 3 Ru (×4); C to 1 Ru (×2)"}}, "at_the_top": {"bonds_to_the_slab_Å": {"C1–Ru(s)": [2.01, 2.03, 2.1], "C2–Ru(s)": [2.34], "C4–Ru(s)": [2.43], "C6–Ru(s)": [2.02, 2.02, 2.06], "C7–Ru(s)": [1.9, 2.07, 2.37], "C14–Ru(s)": [2.02, 2.04, 2.04]}, "own_bonds_Å": {"C1–C2": 1.43, "C2–C4": 1.47, "C4–C6": 1.42, "C7–C8": 1.5, "C8–C11": 1.57, "C11–C14": 1.52}, "bader_charge_e": -1.62, "bader_charges_e": {"C1": -0.49, "C2": -0.08, "C4": -0.05, "C6": -0.45, "C7": -0.37, "C8": 0.05, "C11": 0.04, "C14": -0.5}, "work_function_eV": {"clean": 5.3, "with_it": 4.38}, "d_band_centre_of_the_bonded_atoms_when_clean_eV": -1.46, "largest_move_of_a_slab_atom_Å": 0.28, "wavenumbers_cm-1": "132i 70 162 199 234 247 340 371 373 403 426 471 498 511 518 581 656 732 734 742 810 878 916 969 1023 1086 1101 1120 1152 1166 1195 1254 1261 1343 1387 1399 2921 2930 2951 2969 3042 3056", "structure_Å": "C1 0.00 0.00 1.35; C2 -0.52 0.99 2.23; H3 0.09 1.53 2.97; C4 -1.98 1.06 2.29; H5 -2.49 1.66 3.05; C6 -2.66 0.18 1.41; C7 -2.95 -2.01 1.49; C8 -2.91 -2.59 2.87; H9 -2.12 -2.12 3.48; H10 -3.87 -2.39 3.38; C11 -2.67 -4.14 2.75; H12 -1.68 -4.40 3.17; H13 -3.42 -4.69 3.34; C14 -2.71 -4.58 1.29; Ru(s) -1.40 -0.83 0.14; Ru(s) -0.02 1.65 0.05; Ru(s) 1.39 -0.78 0.12; Ru(s) -2.71 1.68 0.05; Ru(s) -4.05 -0.75 0.28; Ru(s) -2.73 -3.09 -0.06; Ru(s) -4.11 -5.47 0.10; Ru(s) -1.32 -5.47 0.09"}}, "run_times": ["a search for a fragment's poses with the learned potential PET-MAD (78 atoms): 475 s on 16 vCPUs (AMD EPYC).", "a search for a step's saddles with the learned potential PET-MAD (78 atoms): 802 s on 16 vCPUs (AMD EPYC).", "rev-vdW-DF2 search for a saddle and its ends in our DFT code, with the learned potential PET-MAD choosing the steps, 2 runs (78 atoms): 530 to 698 s each on 16 vCPUs (AMD EPYC, Intel Xeon).", "rev-vdW-DF2 relaxation of a slab in our DFT code (64 atoms): 29 s on 16 vCPUs (AMD EPYC).", "rev-vdW-DF2 single point on a slab in our DFT code, with a search for lower electronic states, 3 runs (64 to 78 atoms): 16 to 310 s each on 16 vCPUs (AMD EPYC).", "r²SCAN+rVV10 single point on a slab in our DFT code, with a search for lower electronic states, 2 runs (64 to 78 atoms): 130 to 408 s each on 16 vCPUs (AMD EPYC, Intel Xeon).", "optB88-vdW single point on a slab in our DFT code, with a search for lower electronic states, 2 runs (64 to 78 atoms): 32 to 62 s each on 16 vCPUs (AMD EPYC, Intel Xeon).", "RPBE single point on a slab in our DFT code, with a search for lower electronic states, 2 runs (64 to 78 atoms): 24 to 34 s each on 16 vCPUs (AMD EPYC).", "searches for saddles and their ends with a learned potential, and not DFT (78 atoms): 16 s on one shared H100.", "rev-vdW-DF2 force constants of an adsorbate by finite differences in our DFT code, 3 runs (78 atoms): 416 to 950 s each on 16 vCPUs (AMD EPYC, Intel Xeon)."]}